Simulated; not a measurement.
{"property": "capture of carriers at a defect's level", "host": "β-Si₃N₄", "formula": "Si3N4", "space_group": "P6_3/m", "defect": "Hf on a site of Si next to a vacancy of Si", "symbol": "Hf_Si–v_Si", "level": "(-1/-2)", "method": "Every value is calculated by DFT, and not measured, in our plane-wave PAW DFT code. Each is under its method's name: the screened hybrid HSE06; DD-r²SCAN, which is r²SCAN with a share of 1/ε∞ = 0.248 of unscreened exact exchange; the middle-range hybrid HISS; or plain r²SCAN, whose gap is too narrow. The cell has 168 sites, on r²SCAN's lattice, with one mean-value k-point and smooth cutoffs centred on 480 eV (HSE06 and HISS) and 510 eV (DD-r²SCAN and r²SCAN). Each charge's start came from a search of many sites, shapes and spins in r²SCAN and HSE06, on an earlier build. HSE06 relaxed those starts. To find two states that a downhill path joins, one charge's structure is then given the other charge and relaxed. Each method relaxed both states at those spins, and followed each along the line through the minima, with closed shells kept unpolarised. Lower electronic states were searched for at both minima's structures, and not at the other points. The points take a looser SCF tolerance than the default, which moved a test's energy by under 0.2 meV. Where the carrier leaves its orbital on the defect, the difference of the two curves is extended as a straight line. Levels have Kumagai and Oba's correction (Phys. Rev. B 89, 195205), and count from that method's own band edges. The ions beyond the cell are added, as a second vibration that a point charge displaces, to the relaxation energies, Huang–Rhys factors, light, barriers and cross-sections. Cross-sections follow Alkauskas, Yan and Van de Walle (Phys. Rev. B 90, 075202), on each method's anharmonic curves. All take HSE06's electron–phonon coupling with the bands within 26 meV of the edge, uncorrected for the cell's charge, and a point charge's Sommerfeld factor at HSE06's harmonic mean mass. That analysis is by our own code. There is no spin–orbit coupling, dispersion term, vibrational entropy or narrowing of the gap by vibrations.", "lab_check": {"result": "This kind missed most of the marks that were set before it was compared with measurements. Only its levels passed. The figures are HSE06's, mostly for Si, Ge and GaN, and no gate oxide or silicon nitride was checked.", "levels": "Passed in HSE06 and DD-r²SCAN, and missed in the other two. 55 of 57 were found, and missed by 0.13 eV on average (10% of the gap), and by up to 0.67. DD-r²SCAN's missed by 0.13, HISS's by 0.18 and r²SCAN's by 0.28. Differences within a host missed by 0.14 eV, which is 90% of their mean size, though those over 0.2 eV had the right sign in 93% of pairs. The only three in oxides (Ga₂O₃ and ZnO) were all about 0.4 eV too shallow (34 to 71% of their depth). HSE06's gaps of GaN and AlN are 8% too narrow, and the other hybrids' 5 to 16% too wide. Oxides' gaps may be further off.", "relaxation_energies": "Missed. 20 were too large by 0.17 eV on average (53% of the measured mean), as an offset and not a factor, and the other hybrids' were larger still. In GaN about 0.07 eV of that comes from how the measured ones are defined. Changes within a host were good to 28%, and those over 0.1 eV had the right sign in 96% of pairs. Ten phonon energies were 37% too low, largely as they leave out the ions beyond the cell.", "light": "Missed. All 16 energies were too low, by 0.45 eV on average (17%; DD-r²SCAN's missed by 12% and HISS's by 11%) and by up to 1.3 in ZnO, though changes over 0.2 eV within a host all had the right sign. Ten widths in GaN were within 11% on average, but their order was unreliable.", "cross_sections": "Missed badly. 30 of 44 got a value. The 16 that release under three times their relaxation energy were off by a median factor of 10, and by up to 10⁵. The other 14 were off by a median factor of about 6,000, and by up to 10¹⁰ or more, nearly all too low, as were all 7 at attractive centres.", "barriers": "Missed. The cross-sections' own had a value for only 11, which missed by 0.02 eV on average, or as much as their size. Of the 16 classical barriers on the curves, 8 were under 0.1 eV, and the rest were 0.12 to 2.3 eV. So a high barrier or a small cross-section here doesn't show that the real capture is slow."}, "known_error": "A random sample, of 69 levels of 25 defects, was repeated in HSE06 in a cell about twice as large, at one k-point. In gaps over 2 eV the levels moved by 0.3% of the gap on average, the relaxation energies by 1.5% of their mean and the barriers by 5% of theirs. In narrower gaps those were 1.3%, 7% and 27%, the last mostly in a few cases. Cross-sections typically moved under twofold, but at worst by over 10⁵ (in Ge). By the later, fuller set of those repeats, about one in nine distances between the minima, and one in seven Huang–Rhys factors, moved by 10% or more. Searching 26 crossings in all coordinates changed their barriers by about 20% of their mean, and lowered 5 by over 0.1 eV. In a small cell, VASP's HSE06 repeated 172 sums of the two relaxation energies to 0.3% of their mean in the wider gaps, and to 0.5% in the narrower. In one more it ended in another electronic state, and was 55% higher. A barrier that rests on an extended curve is rough. Searching 61 defects again, with three times the random moves, found a lower state at 7 of their 183 stable charges (4%).", "definitions": "Q is the mass-weighted distance along the straight line from the higher charge's minimum (x = 0) to the lower's (x = 1). A charge's relaxation energy is its energy at the other's structure above its own minimum. Its phonon energy is from the cell's curvature along Q about that minimum, and its Huang–Rhys factor counts the phonons in its relaxation. A barrier on the curves is the least classical energy at which the two states meet, with the carrier at its band's edge. Tunnelling or a crossing off the line can make a real activation energy far lower, and a repulsive centre's field adds to it. Marcus's is (released − λ)²/4λ, for the mean relaxation energy λ, where the two are within twofold. A capture is inverted if it releases more than the final charge's relaxation energy. Light's energies are vertical ones, between the level and that band's edge. They're given where they lie in the gap and both charges keep the carrier on the defect, and don't show that it glows. A width is at half height, for a Gaussian. It takes one vibration along the line for all those in the cell, and so is narrower than they would give wherever soft and stiff ones both take part. A cross-section is for direct capture by many phonons alone, into one final structure, and is the coefficient over √(3kT/m), with the density-of-states mass. It leaves out capture through excited or hydrogen-like states, other vibrations, Auger capture and light, so a real one can be far larger. The carrier is taken to be in its band, though many oxides trap holes by themselves. A host's atom between the sites, with an empty site beside it, has sometimes just swung aside by about 1 Å, with its bonds whole. A small v is a vacancy.", "notes_with_values_in_HSE06_unless_they_name_another_method": ["Some of these results are doubtful; see the notes after them."], "band_gap_eV": {"HSE06": 5.77, "DD-r²SCAN": 6.95, "HISS": 6.62, "r²SCAN": 4.99}, "level_above_valence_band_eV": {"HSE06": 2.09, "DD-r²SCAN": 2.63, "HISS": 2.54, "r²SCAN": 1.51}, "distance_between_the_minima_u½Å": {"HSE06": 1.26, "DD-r²SCAN": 1.29, "HISS": 1.31, "r²SCAN": 1.17}, "longest_move_of_an_atom_Å": {"HSE06": 0.14, "DD-r²SCAN": 0.14, "HISS": 0.14, "r²SCAN": 0.13}, "part_of_each_relaxation_energy_from_ions_beyond_the_cell_eV": 0.21, "states": [{"charge": -1, "net_spin_μB": 1, "structure_in_HSE06": "One N lies between the sites, with 1 N at 1.36 Å, 1 Si at 1.86 Å and 1 Hf at 2.22 Å. One Hf lies 0.75 Å from a 4-fold site of Si, with 6 N at 1.98 to 2.89 Å. A 4-fold site of Si is empty, 1.47 Å from the N and 2.33 Å from the Hf. A 3-fold site of N is empty, 1.16 Å from the N and 1.26 Å from the Hf. The two empty sites are 1.73 Å apart. Those two atoms are 2.22 Å apart.", "relaxation_energy_eV": {"HSE06": 0.88, "DD-r²SCAN": 0.95, "HISS": 1.09, "r²SCAN": 0.65}, "phonon_energy_meV": {"HSE06": 65, "DD-r²SCAN": 67, "HISS": 67, "r²SCAN": 62}, "Huang_Rhys_factor": {"HSE06": 12.0, "DD-r²SCAN": 13.0, "HISS": 15.0, "r²SCAN": 8.8}}, {"charge": -2, "net_spin_μB": 0, "structure_in_HSE06": "One N lies between the sites, with 1 N at 1.49 Å, 1 Si at 1.77 Å and 1 Hf at 2.06 Å. One Hf lies 0.78 Å from a 4-fold site of Si, with 6 N at 2.02 to 2.91 Å. A 4-fold site of Si is empty, 1.44 Å from the N and 2.29 Å from the Hf. A 3-fold site of N is empty, 1.03 Å from the N and 1.22 Å from the Hf. The two empty sites are 1.73 Å apart. Those two atoms are 2.06 Å apart.", "relaxation_energy_eV": {"HSE06": 1.04, "DD-r²SCAN": 1.11, "HISS": 1.15, "r²SCAN": 0.92}, "phonon_energy_meV": {"HSE06": 67, "DD-r²SCAN": 68, "HISS": 69, "r²SCAN": 67}, "Huang_Rhys_factor": {"HSE06": 14.0, "DD-r²SCAN": 15.0, "HISS": 15.0, "r²SCAN": 12.0}}], "electron_capture": {"reaction": "Hf_Si–v_Si(-1) + e⁻ → Hf_Si–v_Si(-2)", "centre": "repulsive", "energy_released_eV": {"HSE06": 3.68, "DD-r²SCAN": 4.33, "HISS": 4.09, "r²SCAN": 3.48}, "barrier_on_the_curves_eV": {"DD-r²SCAN": "over 2.5"}, "Marcus's_barrier_eV": {"HSE06": 1.93, "DD-r²SCAN": "over 2.5", "HISS": 1.98, "r²SCAN": 2.3}, "emitted_light_eV": {"HSE06": 2.64, "DD-r²SCAN": 3.22, "HISS": 2.94, "r²SCAN": 2.56}, "its_width_at_0_K_eV": {"HSE06": 0.67, "DD-r²SCAN": 0.69, "HISS": 0.7, "r²SCAN": 0.65}, "absorbed_light_that_frees_the_carrier_eV": {"HSE06": 4.56, "DD-r²SCAN": 5.27, "HISS": 5.17, "r²SCAN": 4.13}, "doubts_on_the_cross_section": "In HSE06 the capture releases over three times its relaxation energy, where one vibration gives far too little, and other routes usually take over.", "direct_multiphonon_cross_section_at_300_K_cm²": {"HSE06": "under 1e-24", "DD-r²SCAN": "under 1e-24", "HISS": "under 1e-24", "r²SCAN": "under 1e-24"}, "in_HSE06": {"coupling_eV_per_u½Å": 0.012, "coupling_taken_at": "Hf_Si–v_Si(-1)", "Sommerfeld_factor_at_300_K": 0.0019}}, "hole_capture": {"reaction": "Hf_Si–v_Si(-2) + h⁺ → Hf_Si–v_Si(-1)", "centre": "attractive", "energy_released_eV": {"HSE06": 2.09, "DD-r²SCAN": 2.63, "HISS": 2.54, "r²SCAN": 1.51}, "barrier_rests_on_an_extended_curve_in": "HSE06, DD-r²SCAN, HISS and r²SCAN", "barrier_on_the_curves_eV": {"HSE06": "0.3 to 0.8, by where the extension begins", "r²SCAN": "0.3 to 0.5, by where the extension begins"}, "Marcus's_barrier_eV": {"HSE06": 0.33, "DD-r²SCAN": 0.62, "HISS": 0.45, "r²SCAN": 0.16}, "emitted_light_eV": {"HSE06": 1.2, "DD-r²SCAN": 1.68, "HISS": 1.45, "r²SCAN": 0.85}, "its_width_at_0_K_eV": {"HISS": 0.63, "r²SCAN": 0.45}, "absorbed_light_that_frees_the_carrier_eV": {"HSE06": 3.12, "DD-r²SCAN": 3.73, "HISS": 3.68, "r²SCAN": 2.43}, "doubts_on_the_cross_section": "An attractive centre often captures much faster through its hydrogen-like states.", "direct_multiphonon_cross_section_at_300_K_cm²": {"DD-r²SCAN": 1.4e-16, "HISS": 3.9e-16}, "its_range_among_the_hybrids_in_decades": 0.4, "in_HSE06": {"coupling_eV_per_u½Å": 0.14, "coupling_taken_at": "Hf_Si–v_Si(-1)", "Sommerfeld_factor_at_300_K": 41.0}}, "agreement_between_methods": {"the_level_lies": {"in the gap's lower half": "HSE06, DD-r²SCAN, HISS and r²SCAN"}, "the_lower_barrier_on_the_curves_is": {"the hole's": "DD-r²SCAN and HISS"}, "the_electron's_capture_is": {"inverted": "HSE06, DD-r²SCAN, HISS and r²SCAN"}, "the_hole's_capture_is": {"inverted": "HSE06, DD-r²SCAN, HISS and r²SCAN"}, "range_of_λ_among_the_hybrids_as_percent_of_its_mean": 15}, "atoms_in_HSE06": {"orbital_that_takes_the_carrier": "By Löwdin's projections at x = 0.5 and one k-point, which can make like atoms differ, it has 39% on N1 (mostly p), 28% on N2 (mostly p) and 8% on Hf1 (mostly d), and 2% on the half of the atoms that is furthest from the defect.", "bonds_and_near_distances_that_change_most_Å_from_-1_to_-2": ["N1–Hf1 2.223 → 2.064", "N1–N2 1.358 → 1.488", "Si3–N2 1.873 → 1.773", "Si1–N1 1.858 → 1.771", "N2–Si2 1.787 → 1.730", "N5–Hf1 1.979 → 2.022", "N4–N3 3.067 → 3.089"], "shortest_distances_between_a_vacancy's_neighbours_Å": ["N–N 1.36 → 1.49 (2.81 in the perfect crystal)", "N–N 2.79 → 2.78 (2.81 in the perfect crystal)", "N–N 2.93 → 2.92 (2.78 in the perfect crystal)", "N–N 3.04 → 3.05 (2.84 in the perfect crystal)", "N–N 3.07 → 3.09 (2.84 in the perfect crystal)", "N–N 3.17 → 3.15 (2.91 in the perfect crystal)"], "columns": "atom | place at x = 0, in Å from the defect's middle | move to x = 1, in Å | moments at x = 0 and 1, in μB | Bader charges likewise", "nearest_atoms": ["Hf1 | 0.14 -0.76 1.11 | -0.01 0.01 -0.04 | 0.04 0.00 | 2.52 2.51", "N1 | -0.44 0.05 -0.87 | 0.10 -0.05 0.08 | 0.43 0.00 | -1.02 -1.33", "N2 | -0.81 1.12 -1.62 | 0.01 0.04 0.02 | 0.31 0.00 | -1.29 -1.59", "N3 | 1.71 1.90 -0.11 | 0.03 0.04 0.02 | 0.02 0.00 | -2.30 -2.31", "Si1 | 0.18 -1.41 -1.84 | -0.05 0.03 0.05 | 0.03 0.00 | 3.12 3.13", "N4 | -0.84 1.42 1.53 | 0.00 0.01 0.01 | 0.00 0.00 | -2.27 -2.27", "N5 | 0.32 -0.35 3.04 | 0.01 0.01 0.00 | 0.00 0.00 | -2.17 -2.21", "N6 | -1.22 -2.33 1.28 | 0.00 -0.02 -0.01 | 0.00 0.00 | -2.21 -2.23", "N7 | 1.62 -2.40 1.27 | 0.01 -0.01 0.00 | 0.00 0.00 | -2.24 -2.26", "Si2 | 0.12 1.14 -3.15 | -0.02 0.01 0.07 | 0.03 0.00 | 3.18 3.18", "Si3 | -2.32 2.23 -1.51 | 0.06 -0.06 0.00 | 0.03 0.00 | 3.15 3.16"]}, "curves_in_HSE06": {"columns": "x | Q in u½Å | the cell's energy in eV above its own minimum, of Hf_Si–v_Si(-1) | of Hf_Si–v_Si(-2). Brackets mark a point that the curve leaves out, as one charge's electrons are changing their state there or before it, and a dash one that wasn't obtained.", "points": ["-1.73 | -2.19 | 2.610 | 5.873", "-1.29 | -1.62 | 1.409 | 4.170", "-0.86 | -1.08 | 0.608 | 2.775", "-0.42 | -0.54 | 0.147 | 1.659", "0.00 | 0.00 | 0.000 | 0.829", "0.25 | 0.32 | 0.049 | 0.471", "0.50 | 0.63 | 0.192 | 0.211", "0.75 | 0.95 | 0.416 | 0.053", "1.00 | 1.26 | (0.678) | 0.000", "1.41 | 1.77 | (0.967) | 0.145", "1.82 | 2.30 | – | 0.608", "2.24 | 2.82 | – | 1.409", "2.67 | 3.36 | – | 2.610"]}, "host_crystal": {"primitive_cell_Å": ["0.0000 0.0000 -2.9061", "3.8027 -6.5865 0.0000", "-7.6055 0.0000 0.0000"], "supercell_matrix": [[0, 2, 1], [0, 1, -1], [-4, -1, 0]], "nearest_image_Å": 13.2, "means_over_directions_in_r²SCAN": {"optical_permittivity": 4.02, "static_permittivity": 7.75, "mean_longitudinal_optical_phonon_meV": 130}, "masses_of_one_band_and_valley_in_HSE06": {"electron": {"density_of_states": 0.71, "harmonic_mean": 0.47}, "hole": {"density_of_states": 1.0, "harmonic_mean": 0.96}}}, "notes_on_the_results": {"notes_with_values_in_HSE06_unless_they_name_another_method": ["This Hf_Si–v_Si(-2) lies 0.40 eV above the lowest that was found at that charge, and so is metastable. The level between the two charges' lowest states is at 1.69 eV from the valence band's edge.", "In HSE06 the range of the hole's barrier includes an extension from a point at which two orbitals seem to mix, which tends to be too high.", "In HSE06 and DD-r²SCAN the carrier changes its orbital on the defect between the minima. The curves keep to one orbital, so barriers beyond that change are less sure."]}, "run_times": ["HSE06 relaxation and search for lower electronic states in our DFT code, 4 runs (167 atoms): 19 to 35 s each on one H100.", "HSE06 in our DFT code: both charges' relaxations, the points of both curves, and the searches for lower electronic states (167 atoms): 180 s on one H100.", "HSE06 relaxation of the perfect supercell, and band edges in the primitive cell, in our DFT code (168 atoms): 27 s on one H200.", "HSE06 electron–phonon couplings with the band edges in our DFT code (167 atoms): 105 s on one H100.", "DD-r²SCAN in our DFT code: both charges' relaxations, the points of both curves, and the searches for lower electronic states (167 atoms): 254 s on one H100.", "DD-r²SCAN relaxation of the perfect supercell, and band edges in the primitive cell, in our DFT code (168 atoms): 17 s on one H200.", "HISS in our DFT code: both charges' relaxations, the points of both curves, and the searches for lower electronic states (167 atoms): 255 s on one H100.", "HISS relaxation of the perfect supercell, and band edges in the primitive cell, in our DFT code (168 atoms): 37 s on one H200.", "r²SCAN in our DFT code: both charges' relaxations, the points of both curves, and the searches for lower electronic states (167 atoms): 620 s on 32 vCPUs (AMD EPYC 9755).", "r²SCAN relaxation of the perfect supercell, and band edges in the primitive cell, in our DFT code (168 atoms): 12 s on 32 vCPUs (AMD EPYC)."]}